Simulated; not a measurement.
{"formula": "ScMnCu4", "space_group": "F-43m", "property": "relaxed structure and formation energy", "method": {"name": "r²SCAN", "program": "dft", "known_error": "On magnetic metals in our tests, it missed measured formation enthalpies by 0.08 eV per atom and volumes by 2% on average. Its competing phases and elements may have used any of our builds. Put on one zero, their energies agreed within 0.13 meV per atom in nine of ten, but about one magnetic run in fifty ended in another state."}, "notes": ["A learned potential took the relaxation's first steps, and DFT finished it. No distortion of lower symmetry was looked for, except any that an order of spins or orbitals brings, so the crystal may be unstable against one.", "The hull is built from a list of measured and predicted phases of these elements, in the same method. Most of those were relaxed by a learned potential and then loosely by DFT, which in a few left the potential's cell as it was.", "In our tests the cohesive energies of 22 transition metals missed by 0.4 eV per atom on average, and a compound carries its elements' errors in proportion.", "The states at the Fermi level are averaged over about 0.1 eV.", "The formation energy is relative to hcp Sc (ferromagnetic in r²SCAN, unlike the real metal; the moments lower that metal by about 40 meV per Sc atom), antiferromagnetic δ-Mn (lower in r²SCAN than its usual form) and fcc Cu.", "Our list of phases has no other structure of this formula, so none was compared.", "r²SCAN can give a metal moments that are too large, or that the real one lacks, and can choose the wrong order."], "structure": {"cell": {"a": 6.923}, "sites": [["Sc", "4a", 0, 0, 0], ["Mn", "4c", 0.25, 0.25, 0.25], ["Cu", "16e", 0.6244, 0.6244, 0.6244]], "relaxed_in": "r²SCAN", "before_relaxation": {"source": "a calculated one from the Alexandria database", "space_group": "F-43m", "cell": {"a": 6.968}, "sites": [["Sc", "4a", 0, 0, 0], ["Mn", "4c", 0.25, 0.25, 0.25], ["Cu", "16e", 0.6245, 0.6245, 0.6245]]}}, "values": {"formation_energy_eV_per_atom": -0.175, "energy_above_hull_meV_per_atom": 19, "cohesive_energy_eV_per_atom": 3.98, "band_gap_eV": 0.0, "states_at_fermi_level_per_eV_per_atom": 0.57, "unenhanced_sommerfeld_coefficient_mJ_per_K2_per_mol_of_atoms": 1.34, "density_g_per_cm3": 7.09, "volume_Å3_per_atom": 13.82, "magnetic_order": "ferromagnetic", "kind_of_order_is_decided_in_this_method": true, "net_moment_μB_per_formula_unit": 4.46, "dimensions_of_bonding": 3, "is_polar": false, "nearest_neighbours_Å": {"Cu–Cu": 2.44, "Mn–Cu": 2.87, "Sc–Cu": 2.87}, "neighbours": {"Sc": "12 Cu at 2.87 Å and 4 Mn at 3.00 Å", "Mn": "12 Cu at 2.87 Å and 4 Sc at 3.00 Å", "Cu": "6 Cu (3 at 2.44 and 3 at 2.46 Å), 3 Mn at 2.87 Å and 3 Sc at 2.87 Å [icosahedron]"}, "lowest_mixture_of_other_formulas": [{"formula": "Sc2Cu7", "space_group": "C2/m", "share_of_atoms": 0.75, "formation_energy_eV_per_atom": -0.219, "structure_is_from": "our own calculations"}, {"formula": "Mn2Cu", "space_group": "I4/mmm", "share_of_atoms": 0.25, "formation_energy_eV_per_atom": -0.118, "structure_is_from": "our own calculations"}], "energy_above_that_mixture_meV_per_atom": 19}, "run_times": {"relaxation_and_ground_state": ["The learned potential PET-OMat, first guess at the structure, which DFT may not use (6 atoms): 7 s on 4 vCPUs (Intel Xeon).", "r²SCAN single point, 6 runs (spin-polarised): from 9 s (6 atoms, 5×5×5 k-mesh) to 48 s (12 atoms, 256 k-points, light settings) on 4 vCPUs (Intel Xeon), summing to 2.9 min.", "r²SCAN single point, 4 runs (spin-polarised): from 11 s (12 atoms, 864 k-points) to 1.8 min (24 atoms, 432 k-points) on 16 vCPUs, summing to 3.2 min.", "r²SCAN relaxation (6 atoms, 8×8×8 k-mesh, spin-polarised, 5 steps): 25 s on 4 vCPUs (Intel Xeon).", "r²SCAN relaxation, 2 runs (spin-polarised, 4 steps): 44 s (12 atoms, 864 k-points) and 92 s (24 atoms, 432 k-points) on 16 vCPUs (Intel Xeon).", "r²SCAN single point with band energies (6 atoms, 12×12×12 k-mesh, bands at 108 k-points, spin-polarised): 60 s on 4 vCPUs (Intel Xeon).", "Together these used 1.7 vCPU-hours."]}}